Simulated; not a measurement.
{"formula": "YAu2Zn2", "space_group": "I4/mmm", "property": "optical response and colour of a metal", "method": {"name": "r²SCAN", "program": "dft", "known_error": "In our tests on 21 metals, its reflectance near 633 nm missed the measured one by 4 percentage points in the median, but by 19 to 28 in copper, TiN and AuAl₂, and in an earlier test by 38 in VN."}, "notes": ["The spectrum is that of independent particles, without local fields or spin–orbit coupling. The free electrons' damping isn't calculated, but taken as 0.1 eV. The transitions between bands are smeared by 0.1 eV, and their lifetimes, which would smooth peaks and dips, are left out.", "A reflectance is a flat surface's at normal incidence, and the colour is that of its mirror reflection in daylight. They and ε are means over polarisations. The film is free-standing and has that mean ε, and the sunlight is AM1.5G. The sphere is far smaller than the wavelength, and a value for a range is a mean over photon energy. The dip is the lowest clear local minimum from 390 to 750 nm, and its place is only rough.", "r²SCAN puts the filled d bands of Au too high, so any transitions from them begin too low, in a true metal by some tenths of an eV.", "The lowest plasmon is taken as the first energy at which ε₁ rises through zero with an ε₂ under 2, or under 5 if that zero is sharp. The strongest peak of energy loss can lie far higher. Over 8 eV ε₁ often grazes zero, so the plasmon can be many eV wide, and another zero could have counted. Its energy hasn't been tested against measurement."], "structure": {"cell": {"a": 3.898, "c": 12.65}, "sites": [["Y", "2a", 0, 0, 0], ["Au", "4e", 0, 0, 0.3908], ["Zn", "4d", 0, 0.5, 0.25]], "relaxed_in": "r²SCAN", "starting_structure": "a calculated one from the Alexandria database"}, "values": {"unscreened_plasma_energy_of_free_electrons_eV": 6.5, "least_unscreened_plasma_energy_over_polarisations_eV": 5.91, "polarisation_of_plasmon_and_onset": "across c", "lowest_plasmon_eV": 11.32, "interband_onset_eV": null, "reflectance_percent": {"450 nm": 48, "550 nm": 56, "633 nm": 75, "650 nm": 77}, "permittivity_at_633_nm": {"ε1": -12, "ε2": 8.1}, "dip_in_reflectance": {"wavelength_nm": 500, "reflectance_percent": 47}, "interband_ε2": {"0.5 eV": 73, "0.75 eV": 29, "1 eV": 20, "1.25 eV": 23, "1.5 eV": 18, "2 eV": 7.2, "3 eV": 10, "5 eV": 5.9}, "plasmonic_quality_−ε1/ε2_at_633_nm": 1.5, "colour_CIELAB": {"L*": 81, "a*": 11, "b*": 11, "C*": 16}, "sunlight_absorbed_by_an_opaque_piece_percent": 30, "daylight_through_a_10_nm_film_percent": 44, "width_of_hyperbolic_range_eV": 0.0, "absorption_of_a_small_sphere_in_water_um2_per_um3": {"400 to 700 nm": 24, "700 to 1350 nm": 3.9}, "mean_interband_ε2_from_800_to_2500_nm": 27}, "ground_state": {"method": "r²SCAN", "program": "dft", "energy_above_hull_meV_per_atom": 16, "magnetic_order": "none"}, "notes_on_the_results": {"notes": ["The free electrons' plasma energy is 6.50 eV (6.8 across c and 5.9 along c). The plasmon is given for light polarised across c, where the crystal conducts best. That polarisation's ε₁ first rises through zero at 4.23 eV, but with an ε₂ of 5.2 that is too damped to count as a plasmon. The lowest zero that is sharp, or has little loss, is the plasmon at 11.32 eV.", "Up to 8 eV, the mean ε₂ of the transitions between bands has a local peak of 10 at 3.0 eV. For light polarised across c, the ε₂ of the transitions between bands is already over 1 at 0.3 eV, the lowest energy that is looked at, so no onset is given. A clear window, in which it stays under 1 just above the plasmon, is looked for only where the plasmon lies under 5 eV.", "At 633 nm, by axis, ε is −14 + 8.0i across c and −8.9 + 8.3i along c. Depending on the polarisation, it reflects 79% across c and 67% along c, a contrast of 11 points by the unrounded values.", "The absorption of a small sphere of it in water has no strong, clear peak between 0.5 and 5 eV, but rises to 72 μm² per μm³ by 5 eV. The sphere's plasmon needs ε₁ near −3.5 and a small ε₂.", "From 2.40 eV to 3.42 eV, ε₁ is negative for one polarisation and positive for another, and that is the widest of several such stretches. But to count as hyperbolic it has to be larger in size than ε₂ in both, and no such range is 0.05 eV wide. Within that stretch it comes nearest at 3.00 eV, where ε is −4.7 + 9.7i across c and 2.9 + 11i along c."]}, "run_times": {"this_property": ["r²SCAN single point with independent-particle optics (5 atoms, 800 k-points, 400-point k-mesh for the optics, 73 bands, k·p interpolation between the k-points): 33 s on 4 vCPUs (AMD EPYC)."]}}